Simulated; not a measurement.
{"material": "amorphous Si₁O₀.₄₄N₁.₀₄ on 3C-SiC", "family": "amorphous insulators on silicon, germanium and other cubic channels", "design": {"channel": "3C-SiC", "host": "Si", "guest": null, "share": 0.5, "nitrogen": 0.7}, "what": "one periodic stack of amorphous Si₁O₀.₄₄N₁.₀₄ and 3C-SiC(001), with two interfaces", "formula": "C60N56O24Si114", "method": "A stack is periodic, with two abrupt interfaces on 3C-SiC(001), and has no native oxide, interlayer, hydrogen or fixed charge. Both of the channel's faces end in Si. The insulator has just enough extra anions to take the electrons of the faces' cut bonds. The insulator was melted and quenched between the faces by the learned potential PET-MAD, with every mass set to 25 u, under restraints that keep the channel whole, its back bonds free of anions, the anions apart and the film unpolarised. Then r²SCAN relaxed it for up to about eight steps at one k-point, with the channel's inner planes held, and lined up the two sides by the potentials at their atoms. The insulator's edges are medians over 5 cells of the glass alone, which PET-MAD quenched and r²SCAN relaxed. They are from PBE0 with 1/ε∞ of exact exchange, in one snapshot of PET-MAD's zero-point and 300 K vibrations. The channel's edges are HSE06's at r²SCAN's lattice, with the valence edge raised as spin–orbit coupling raises r²SCAN's. The code is our DFT code, but for the channel's lattice and spin–orbit shift and the glass's ε∞, which are VASP's.", "check_against_measurements": {"summary": "This method failed its check, against internal photoemission from one group on 12 channels and photoemission from seven groups on silicon. Between channels, a change in the insulator's conduction edge over the channel's valence edge was 0.68 eV off (root mean square), where 0.5 was allowed and predicting no change gives 0.70. A change of insulator was 0.69 eV off for electrons, against 0.64, and 0.87 for holes, against 0.92. Without silica, both were about twice as far off as predicting no change. Against internal photoemission, the conduction edges of insulators other than silica lay 0.5 eV too low on silicon, on average, and 0.5 eV too high on germanium. Barriers for holes were 0.7 eV too high on average, and Al₂O₃'s and HfO₂'s on silicon 0.9 to 2.3 eV too high. Nine of the alloy channels weren't compared, SiGe among them. The channel's gap, which the barrier for electrons subtracts, is unchecked, as are the density, the permittivity and the bonds.", "properties": {}}, "caveats": ["The potential feels no long-range field, and it sets where the ions near the interface end up, and so the interface's dipole. Melting eight pairs again in r²SCAN moved their mean barriers by up to 0.7 eV, and the standard errors leave that out.", "A stack has a gap if r²SCAN gives it over 0.3 eV at its one k-point. The others are averaged in, and the mean is unsound if they are the majority.", "By our own rule, a cell is partly crystallised if its cations' strongest Bragg peak is over half a perfect crystal's. Glassy ones have 0.15 to 0.4 of it, and some lie between.", "The hybrid's gaps of these glasses can miss those of real films by about 2 eV either way. Silica's is 9.9 eV against a measured 8.9 (Afanas'ev and Stesmans, 2000)."], "this_stack": {"electron_barrier_ev": 3.701, "hole_barrier_ev": -0.134, "r2scan_gap_at_one_k_point_ev": 0.981}, "mean_of_all_stacks": {"electron_barrier_ev": 3.211, "hole_barrier_ev": 0.356, "percent_with_a_gap": 80.0}, "partly_crystallised": false, "strongest_bragg_peak_of_the_cations": 0.201, "mean_atom_of_the_channel_faces": {"bonds_to_insulator_anions": 2.0, "bonds_to_insulator_cations": 0.0, "bonds_along_the_face": 0.0, "share_with_under_four_bonds": 0.0}, "largest_force_left_ev_angstrom": 0.084, "quench_ps": 13.8, "structure_from_learned_potential": {"lattice_angstrom": [[8.708, 4.354, 0.0], [-4.354, 8.708, 0.0], [0.0, 0.0, 30.237]], "sites_fractional": [["Si", 0.0133, 0.0045, 0.4301], ["Si", 0.2998, 0.0992, 0.4291], ["Si", 0.1964, 0.3984, 0.4319], ["Si", 0.4893, 0.495, 0.4291], ["Si", 0.3746, 0.7855, 0.4376], ["Si", 0.7209, 0.9382, 0.4433], ["Si", 0.5961, 0.206, 0.4297], ["Si", 0.9027, 0.2995, 0.4317], ["Si", 0.7989, 0.6024, 0.4281], ["Si", 0.0865, 0.6975, 0.4318], ["C", 0.2477, 0.2504, 0.3945], ["C", 0.3531, 0.9422, 0.3987], ["C", 0.4435, 0.6504, 0.3981], ["C", 0.5479, 0.352, 0.3935], ["C", 0.6529, 0.0539, 0.3983], ["C", 0.7392, 0.7596, 0.4007], ["C", 0.8493, 0.4505, 0.3953], ["C", 0.9512, 0.1515, 0.3955], ["C", 0.0495, 0.8492, 0.3954], ["C", 0.1454, 0.5486, 0.3968], ["Si", 0.0995, 0.2009, 0.3591], ["Si", 0.2009, 0.8978, 0.36], ["Si", 0.296, 0.599, 0.36], ["Si", 0.3972, 0.2994, 0.3588], ["Si", 0.5019, 0.9966, 0.3616], ["Si", 0.5955, 0.7039, 0.3617], ["Si", 0.6995, 0.4002, 0.3589], ["Si", 0.8014, 0.1006, 0.36], ["Si", 0.8963, 0.8022, 0.3609], ["Si", 0.9995, 0.4997, 0.3593], ["C", 0.15, 0.05, 0.324], ["C", 0.45, 0.15, 0.324], ["C", 0.35, 0.45, 0.324], ["C", 0.65, 0.55, 0.324], ["C", 0.55, 0.85, 0.324], ["C", 0.85, 0.95, 0.324], ["C", 0.75, 0.25, 0.324], ["C", 0.05, 0.35, 0.324], ["C", 0.95, 0.65, 0.324], ["C", 0.25, 0.75, 0.324], ["Si", 0.0, 0.0, 0.288], ["Si", 0.3, 0.1, 0.288], ["Si", 0.2, 0.4, 0.288], ["Si", 0.5, 0.5, 0.288], ["Si", 0.4, 0.8, 0.288], ["Si", 0.7, 0.9, 0.288], ["Si", 0.6, 0.2, 0.288], ["Si", 0.9, 0.3, 0.288], ["Si", 0.8, 0.6, 0.288], ["Si", 0.1, 0.7, 0.288], ["C", 0.25, 0.25, 0.252], ["C", 0.35, 0.95, 0.252], ["C", 0.45, 0.65, 0.252], ["C", 0.55, 0.35, 0.252], ["C", 0.65, 0.05, 0.252], ["C", 0.75, 0.75, 0.252], ["C", 0.85, 0.45, 0.252], ["C", 0.95, 0.15, 0.252], ["C", 0.05, 0.85, 0.252], ["C", 0.15, 0.55, 0.252], ["Si", 0.1, 0.2, 0.216], ["Si", 0.2, 0.9, 0.216], ["Si", 0.3, 0.6, 0.216], ["Si", 0.4, 0.3, 0.216], ["Si", 0.5, 1.0, 0.216], ["Si", 0.6, 0.7, 0.216], ["Si", 0.7, 0.4, 0.216], ["Si", 0.8, 0.1, 0.216], ["Si", 0.9, 0.8, 0.216], ["Si", 1.0, 0.5, 0.216], ["C", 0.15, 0.05, 0.18], ["C", 0.45, 0.15, 0.18], ["C", 0.35, 0.45, 0.18], ["C", 0.65, 0.55, 0.18], ["C", 0.55, 0.85, 0.18], ["C", 0.85, 0.95, 0.18], ["C", 0.75, 0.25, 0.18], ["C", 0.05, 0.35, 0.18], ["C", 0.95, 0.65, 0.18], ["C", 0.25, 0.75, 0.18], ["Si", 0.0, 0.0, 0.144], ["Si", 0.3, 0.1, 0.144], ["Si", 0.2, 0.4, 0.144], ["Si", 0.5, 0.5, 0.144], ["Si", 0.4, 0.8, 0.144], ["Si", 0.7, 0.9, 0.144], ["Si", 0.6, 0.2, 0.144], ["Si", 0.9, 0.3, 0.144], ["Si", 0.8, 0.6, 0.144], ["Si", 0.1, 0.7, 0.144], ["C", 0.25, 0.25, 0.108], ["C", 0.35, 0.95, 0.108], ["C", 0.45, 0.65, 0.108], ["C", 0.55, 0.35, 0.108], ["C", 0.65, 0.05, 0.108], ["C", 0.75, 0.75, 0.108], ["C", 0.85, 0.45, 0.108], ["C", 0.95, 0.15, 0.108], ["C", 0.05, 0.85, 0.108], ["C", 0.15, 0.55, 0.108], ["Si", 0.0986, 0.2004, 0.0711], ["Si", 0.1991, 0.901, 0.0723], ["Si", 0.3002, 0.6011, 0.0726], ["Si", 0.4005, 0.2996, 0.0727], ["Si", 0.4996, 0.0013, 0.073], ["Si", 0.5996, 0.7004, 0.0727], ["Si", 0.7005, 0.3996, 0.0725], ["Si", 0.8009, 0.1021, 0.0716], ["Si", 0.9004, 0.8016, 0.0722], ["Si", 0.9991, 0.501, 0.0728], ["C", 0.1491, 0.0461, 0.0347], ["C", 0.4516, 0.1501, 0.0363], ["C", 0.3525, 0.4512, 0.0369], ["C", 0.6509, 0.5498, 0.0364], ["C", 0.5489, 0.8523, 0.037], ["C", 0.8505, 0.952, 0.0351], ["C", 0.7513, 0.2534, 0.0345], ["C", 0.0473, 0.3563, 0.0356], ["C", 0.95, 0.6499, 0.0365], ["C", 0.2494, 0.7516, 0.036], ["Si", 0.9978, 0.997, 0.9972], ["Si", 0.3033, 0.1, 0.0012], ["Si", 0.202, 0.4033, 0.0023], ["Si", 0.5034, 0.4953, 0.0019], ["Si", 0.3991, 0.8068, 0.002], ["Si", 0.6994, 0.9024, 0.0016], ["Si", 0.6008, 0.2011, 0.0004], ["Si", 0.8981, 0.3101, 0.9977], ["Si", 0.8004, 0.603, 0.0011], ["Si", 0.099, 0.6983, 0.0009], ["Si", 0.9514, 0.7978, 0.5969], ["O", 0.4004, 0.9432, 0.6268], ["N", 0.258, 0.6469, 0.7758], ["N", 0.0149, 0.8864, 0.8669], ["N", 0.9546, 0.1402, 0.6185], ["Si", 0.6136, 0.8639, 0.7179], ["O", 0.4734, 0.8741, 0.8145], ["Si", 0.8628, 0.6511, 0.5131], ["N", 0.7464, 0.2646, 0.4599], ["N", 0.6419, 0.9874, 0.4965], ["Si", 0.5044, 0.8146, 0.6212], ["Si", 0.7557, 0.7031, 0.6754], ["N", 0.2093, 0.9991, 0.786], ["O", 0.4462, 0.1546, 0.923], ["Si", 0.9047, 0.7593, 0.8474], ["N", 0.4519, 0.6554, 0.9684], ["Si", 0.936, 0.4815, 0.5667], ["N", 0.8524, 0.4652, 0.9664], ["N", 0.5677, 0.3317, 0.8696], ["N", 0.062, 0.3723, 0.558], ["N", 0.556, 0.3064, 0.5195], ["N", 0.3856, 0.477, 0.9043], ["O", 0.0896, 0.4578, 0.8323], ["N", 0.7251, 0.1805, 0.7973], ["N", 0.1716, 0.5542, 0.9702], ["N", 0.6492, 0.0488, 0.9703], ["O", 0.1676, 0.6346, 0.6713], ["Si", 0.695, 0.3907, 0.4965], ["Si", 0.9182, 0.8105, 0.7557], ["Si", 0.8319, 0.5177, 0.9103], ["Si", 0.1096, 0.1951, 0.9409], ["O", 0.8689, 0.3914, 0.8766], ["N", 0.6521, 0.556, 0.6803], ["Si", 0.8947, 0.1388, 0.7912], ["O", 0.0206, 0.3403, 0.676], ["N", 0.7722, 0.7794, 0.7282], ["Si", 0.1062, 0.9854, 0.7378], ["N", 0.7309, 0.7481, 0.9722], ["O", 0.4676, 0.1475, 0.8054], ["Si", 0.3856, 0.0898, 0.6031], ["O", 0.8706, 0.4356, 0.6131], ["Si", 0.5888, 0.8317, 0.5177], ["N", 0.3612, 0.502, 0.6969], ["Si", 0.1074, 0.0117, 0.8362], ["N", 0.9378, 0.6507, 0.4618], ["Si", 0.3003, 0.6048, 0.9331], ["O", 0.552, 0.8091, 0.5691], ["N", 0.948, 0.9782, 0.7749], ["Si", 0.0485, 0.7844, 0.9134], ["Si", 0.5959, 0.1264, 0.5308], ["O", 0.4539, 0.074, 0.5539], ["Si", 0.5314, 0.5076, 0.8662], ["N", 0.6288, 0.0489, 0.8701], ["Si", 0.2269, 0.5699, 0.7233], ["Si", 0.6045, 0.8808, 0.853], ["N", 0.255, 0.2574, 0.5241], ["Si", 0.6526, 0.2003, 0.6229], ["O", 0.1578, 0.049, 0.4554], ["O", 0.643, 0.5247, 0.4595], ["N", 0.5807, 0.018, 0.7334], ["O", 0.7453, 0.8082, 0.8384], ["Si", 0.0744, 0.2606, 0.5132], ["O", 0.4929, 0.1934, 0.6298], ["N", 0.9315, 0.6608, 0.8956], ["N", 0.9598, 0.1624, 0.9698], ["Si", 0.4711, 0.3227, 0.9187], ["Si", 0.3935, 0.2966, 0.4945], ["N", 0.0618, 0.8149, 0.7226], ["Si", 0.0974, 0.5758, 0.7938], ["N", 0.6602, 0.5734, 0.9033], ["N", 0.6335, 0.8268, 0.6603], ["N", 0.5461, 0.3496, 0.9704], ["N", 0.7146, 0.1451, 0.5742], ["O", 0.2242, 0.744, 0.4593], ["Si", 0.3619, 0.0123, 0.8133], ["N", 0.0905, 0.4888, 0.745], ["N", 0.0515, 0.3419, 0.462], ["Si", 0.604, 0.7061, 0.9349], ["O", 0.8287, 0.4419, 0.728], ["Si", 0.8886, 0.0856, 0.5676], ["N", 0.4401, 0.1638, 0.4581], ["N", 0.0039, 0.1656, 0.8371], ["N", 0.2786, 0.0072, 0.8634], ["N", 0.9594, 0.6616, 0.56], ["Si", 0.2758, 0.9329, 0.9155], ["Si", 0.5603, 0.0259, 0.9221], ["Si", 0.3085, 0.5466, 0.6417], ["N", 0.9048, 0.7158, 0.647], ["O", 0.8646, 0.9168, 0.5724], ["N", 0.5705, 0.3222, 0.734], ["N", 0.2984, 0.4392, 0.6026], ["Si", 0.9079, 0.2941, 0.6399], ["N", 0.2426, 0.2509, 0.9743], ["Si", 0.6857, 0.3966, 0.703], ["N", 0.3527, 0.4398, 0.4616], ["Si", 0.4917, 0.6203, 0.6902], ["O", 0.8798, 0.954, 0.458], ["N", 0.2261, 0.1525, 0.6067], ["Si", 0.4286, 0.6901, 0.7854], ["Si", 0.0166, 0.3296, 0.8585], ["O", 0.1079, 0.309, 0.903], ["N", 0.8132, 0.4811, 0.5246], ["N", 0.508, 0.6079, 0.8246], ["Si", 0.2167, 0.3147, 0.5783], ["O", 0.9679, 0.2379, 0.7553], ["N", 0.135, 0.0713, 0.6929], ["Si", 0.978, 0.3741, 0.7262], ["N", 0.9628, 0.6927, 0.799], ["O", 0.1469, 0.0371, 0.9302], ["Si", 0.0597, 0.7712, 0.6688], ["N", 0.0316, 0.8349, 0.969], ["Si", 0.1061, 0.0608, 0.6388], ["Si", 0.6086, 0.1917, 0.8387], ["O", 0.4704, 0.7852, 0.4821], ["N", 0.9677, 0.1325, 0.5224], ["N", 0.4918, 0.736, 0.7344], ["N", 0.5439, 0.8471, 0.9066], ["N", 0.0891, 0.8797, 0.6248], ["N", 0.2298, 0.7566, 0.9122], ["N", 0.3575, 0.9498, 0.9685], ["Si", 0.598, 0.17, 0.7535], ["N", 0.7436, 0.2742, 0.6619], ["O", 0.7245, 0.7399, 0.5076], ["N", 0.4239, 0.6752, 0.6399]]}, "structure_after_r2scan": {"lattice_angstrom": [[8.708, 4.354, 0.0], [-4.354, 8.708, 0.0], [0.0, 0.0, 30.237]], "sites_fractional": [["Si", 0.014, 0.004, 0.4295], ["Si", 0.3019, 0.0982, 0.4285], ["Si", 0.199, 0.3976, 0.4318], ["Si", 0.4914, 0.494, 0.4289], ["Si", 0.3782, 0.785, 0.4369], ["Si", 0.7212, 0.9371, 0.443], ["Si", 0.598, 0.2049, 0.4293], ["Si", 0.9053, 0.2988, 0.4314], ["Si", 0.7998, 0.6019, 0.4283], ["Si", 0.0891, 0.697, 0.4314], ["C", 0.2491, 0.2497, 0.3941], ["C", 0.3546, 0.9412, 0.398], ["C", 0.4453, 0.6493, 0.3976], ["C", 0.5498, 0.3517, 0.3932], ["C", 0.6539, 0.0528, 0.3977], ["C", 0.7396, 0.7584, 0.4004], ["C", 0.8506, 0.4508, 0.3951], ["C", 0.9524, 0.1511, 0.3949], ["C", 0.0507, 0.8484, 0.3949], ["C", 0.147, 0.548, 0.3963], ["Si", 0.1006, 0.2011, 0.3592], ["Si", 0.2017, 0.8976, 0.3602], ["Si", 0.2971, 0.599, 0.3602], ["Si", 0.3986, 0.2996, 0.359], ["Si", 0.5029, 0.9966, 0.3617], ["Si", 0.5967, 0.7034, 0.3617], ["Si", 0.7007, 0.4004, 0.3591], ["Si", 0.802, 0.1005, 0.3602], ["Si", 0.8967, 0.802, 0.3612], ["Si", 0.0002, 0.4996, 0.3595], ["C", 0.15, 0.05, 0.324], ["C", 0.45, 0.15, 0.324], ["C", 0.35, 0.45, 0.324], ["C", 0.65, 0.55, 0.324], ["C", 0.55, 0.85, 0.324], ["C", 0.85, 0.95, 0.324], ["C", 0.75, 0.25, 0.324], ["C", 0.05, 0.35, 0.324], ["C", 0.95, 0.65, 0.324], ["C", 0.25, 0.75, 0.324], ["Si", 0.0, 0.0, 0.288], ["Si", 0.3, 0.1, 0.288], ["Si", 0.2, 0.4, 0.288], ["Si", 0.5, 0.5, 0.288], ["Si", 0.4, 0.8, 0.288], ["Si", 0.7, 0.9, 0.288], ["Si", 0.6, 0.2, 0.288], ["Si", 0.9, 0.3, 0.288], ["Si", 0.8, 0.6, 0.288], ["Si", 0.1, 0.7, 0.288], ["C", 0.25, 0.25, 0.252], ["C", 0.35, 0.95, 0.252], ["C", 0.45, 0.65, 0.252], ["C", 0.55, 0.35, 0.252], ["C", 0.65, 0.05, 0.252], ["C", 0.75, 0.75, 0.252], ["C", 0.85, 0.45, 0.252], ["C", 0.95, 0.15, 0.252], ["C", 0.05, 0.85, 0.252], ["C", 0.15, 0.55, 0.252], ["Si", 0.1, 0.2, 0.216], ["Si", 0.2, 0.9, 0.216], ["Si", 0.3, 0.6, 0.216], ["Si", 0.4, 0.3, 0.216], ["Si", 0.5, 1.0, 0.216], ["Si", 0.6, 0.7, 0.216], ["Si", 0.7, 0.4, 0.216], ["Si", 0.8, 0.1, 0.216], ["Si", 0.9, 0.8, 0.216], ["Si", 1.0, 0.5, 0.216], ["C", 0.15, 0.05, 0.18], ["C", 0.45, 0.15, 0.18], ["C", 0.35, 0.45, 0.18], ["C", 0.65, 0.55, 0.18], ["C", 0.55, 0.85, 0.18], ["C", 0.85, 0.95, 0.18], ["C", 0.75, 0.25, 0.18], ["C", 0.05, 0.35, 0.18], ["C", 0.95, 0.65, 0.18], ["C", 0.25, 0.75, 0.18], ["Si", 0.0, 0.0, 0.144], ["Si", 0.3, 0.1, 0.144], ["Si", 0.2, 0.4, 0.144], ["Si", 0.5, 0.5, 0.144], ["Si", 0.4, 0.8, 0.144], ["Si", 0.7, 0.9, 0.144], ["Si", 0.6, 0.2, 0.144], ["Si", 0.9, 0.3, 0.144], ["Si", 0.8, 0.6, 0.144], ["Si", 0.1, 0.7, 0.144], ["C", 0.25, 0.25, 0.108], ["C", 0.35, 0.95, 0.108], ["C", 0.45, 0.65, 0.108], ["C", 0.55, 0.35, 0.108], ["C", 0.65, 0.05, 0.108], ["C", 0.75, 0.75, 0.108], ["C", 0.85, 0.45, 0.108], ["C", 0.95, 0.15, 0.108], ["C", 0.05, 0.85, 0.108], ["C", 0.15, 0.55, 0.108], ["Si", 0.0991, 0.1993, 0.0707], ["Si", 0.1996, 0.8999, 0.072], ["Si", 0.3007, 0.6, 0.0723], ["Si", 0.4011, 0.2987, 0.0724], ["Si", 0.5, 0.0002, 0.0727], ["Si", 0.5999, 0.6997, 0.0723], ["Si", 0.7006, 0.3988, 0.0721], ["Si", 0.8012, 0.1012, 0.0714], ["Si", 0.9009, 0.8007, 0.0719], ["Si", 0.9994, 0.5001, 0.0725], ["C", 0.1501, 0.0446, 0.0345], ["C", 0.4524, 0.1489, 0.0362], ["C", 0.3533, 0.45, 0.0367], ["C", 0.6512, 0.5488, 0.0362], ["C", 0.5496, 0.851, 0.0369], ["C", 0.8514, 0.951, 0.0351], ["C", 0.7517, 0.2521, 0.0345], ["C", 0.0479, 0.3551, 0.0355], ["C", 0.9508, 0.6489, 0.0364], ["C", 0.2504, 0.7503, 0.0358], ["Si", 0.9988, 0.9955, 0.9968], ["Si", 0.3047, 0.0979, 0.0006], ["Si", 0.2028, 0.4014, 0.0019], ["Si", 0.5044, 0.4933, 0.0013], ["Si", 0.4002, 0.8051, 0.0016], ["Si", 0.7006, 0.9011, 0.0013], ["Si", 0.6016, 0.199, 0.9999], ["Si", 0.899, 0.3082, 0.9974], ["Si", 0.8013, 0.6014, 0.0008], ["Si", 0.1001, 0.6963, 0.0005], ["Si", 0.96, 0.7944, 0.597], ["O", 0.4079, 0.9368, 0.6265], ["N", 0.2657, 0.6414, 0.776], ["N", 0.0192, 0.8821, 0.8661], ["N", 0.9631, 0.1363, 0.6178], ["Si", 0.6224, 0.8599, 0.7176], ["O", 0.4787, 0.8723, 0.8142], ["Si", 0.8677, 0.6494, 0.5129], ["N", 0.7485, 0.2641, 0.4586], ["N", 0.6445, 0.9851, 0.496], ["Si", 0.5119, 0.8082, 0.6213], ["Si", 0.7642, 0.6983, 0.6751], ["N", 0.2157, 0.9966, 0.7856], ["O", 0.4497, 0.1518, 0.9229], ["Si", 0.9091, 0.7551, 0.8468], ["N", 0.4535, 0.6533, 0.9682], ["Si", 0.9402, 0.4784, 0.5669], ["N", 0.8536, 0.4631, 0.9662], ["N", 0.5684, 0.3287, 0.8692], ["N", 0.0662, 0.3692, 0.5574], ["N", 0.5609, 0.3016, 0.5186], ["N", 0.3877, 0.4743, 0.9044], ["O", 0.0949, 0.4549, 0.8331], ["N", 0.7305, 0.1767, 0.7972], ["N", 0.1729, 0.5521, 0.9701], ["N", 0.651, 0.0469, 0.9701], ["O", 0.1745, 0.627, 0.6714], ["Si", 0.6991, 0.3874, 0.4964], ["Si", 0.9266, 0.806, 0.7557], ["Si", 0.8343, 0.515, 0.9101], ["Si", 0.1112, 0.1919, 0.9408], ["O", 0.8717, 0.3887, 0.8765], ["N", 0.661, 0.5513, 0.6797], ["Si", 0.9002, 0.1349, 0.791], ["O", 0.0295, 0.3368, 0.6754], ["N", 0.7816, 0.7773, 0.7273], ["Si", 0.1141, 0.9817, 0.7374], ["N", 0.7323, 0.7467, 0.9722], ["O", 0.472, 0.1451, 0.8054], ["Si", 0.3922, 0.0847, 0.6039], ["O", 0.8757, 0.4308, 0.6129], ["Si", 0.593, 0.8291, 0.5173], ["N", 0.3695, 0.4962, 0.6967], ["Si", 0.1105, 0.0079, 0.835], ["N", 0.9406, 0.6504, 0.461], ["Si", 0.3019, 0.6024, 0.933], ["O", 0.5581, 0.8043, 0.5685], ["N", 0.9564, 0.9738, 0.7755], ["Si", 0.0501, 0.7821, 0.9131], ["Si", 0.6015, 0.1225, 0.5317], ["O", 0.4588, 0.071, 0.5541], ["Si", 0.5348, 0.5052, 0.8663], ["N", 0.6316, 0.0455, 0.8698], ["Si", 0.2358, 0.5626, 0.7238], ["Si", 0.6087, 0.8769, 0.8527], ["N", 0.2578, 0.2544, 0.5233], ["Si", 0.661, 0.1913, 0.6244], ["O", 0.1594, 0.0477, 0.4538], ["O", 0.6455, 0.5229, 0.4589], ["N", 0.5885, 0.0144, 0.7327], ["O", 0.7501, 0.8054, 0.8377], ["Si", 0.0775, 0.2587, 0.5127], ["O", 0.5008, 0.1871, 0.6303], ["N", 0.9336, 0.6581, 0.8955], ["N", 0.961, 0.1605, 0.9697], ["Si", 0.4732, 0.3198, 0.9183], ["Si", 0.3969, 0.2932, 0.4945], ["N", 0.0697, 0.8113, 0.7224], ["Si", 0.1046, 0.5711, 0.7938], ["N", 0.6629, 0.5702, 0.9037], ["N", 0.6421, 0.8224, 0.6598], ["N", 0.5474, 0.3474, 0.9701], ["N", 0.7208, 0.1388, 0.5747], ["O", 0.2278, 0.7431, 0.458], ["Si", 0.3669, 0.0101, 0.8133], ["N", 0.0995, 0.4816, 0.7454], ["N", 0.0545, 0.3408, 0.4612], ["Si", 0.6065, 0.7034, 0.9348], ["O", 0.8382, 0.4386, 0.7276], ["Si", 0.8958, 0.0822, 0.5673], ["N", 0.4419, 0.1624, 0.4569], ["N", 0.0088, 0.1637, 0.8368], ["N", 0.2827, 0.0029, 0.8631], ["N", 0.9637, 0.6581, 0.5597], ["Si", 0.2788, 0.9311, 0.9152], ["Si", 0.564, 0.0233, 0.9215], ["Si", 0.3158, 0.5408, 0.6419], ["N", 0.9133, 0.7112, 0.6466], ["O", 0.8756, 0.9128, 0.5713], ["N", 0.5777, 0.3182, 0.733], ["N", 0.3022, 0.4358, 0.602], ["Si", 0.9157, 0.2895, 0.6399], ["N", 0.2435, 0.2486, 0.9742], ["Si", 0.695, 0.3928, 0.703], ["N", 0.3559, 0.4363, 0.4608], ["Si", 0.5002, 0.6141, 0.6904], ["O", 0.8806, 0.9522, 0.4565], ["N", 0.2329, 0.1475, 0.606], ["Si", 0.435, 0.688, 0.7852], ["Si", 0.0203, 0.327, 0.8586], ["O", 0.1099, 0.3066, 0.9034], ["N", 0.8185, 0.4783, 0.5237], ["N", 0.5148, 0.6091, 0.8253], ["Si", 0.2209, 0.31, 0.5785], ["O", 0.9726, 0.2304, 0.754], ["N", 0.1439, 0.0677, 0.6926], ["Si", 0.9864, 0.3684, 0.7259], ["N", 0.9694, 0.6876, 0.7988], ["O", 0.1488, 0.0348, 0.9298], ["Si", 0.0685, 0.7658, 0.6688], ["N", 0.0321, 0.8331, 0.9687], ["Si", 0.114, 0.0563, 0.6389], ["Si", 0.6125, 0.1886, 0.8382], ["O", 0.4755, 0.784, 0.4809], ["N", 0.9691, 0.1314, 0.5209], ["N", 0.5, 0.7316, 0.7344], ["N", 0.5481, 0.8441, 0.9064], ["N", 0.0976, 0.8751, 0.6247], ["N", 0.2321, 0.7545, 0.9127], ["N", 0.3596, 0.9479, 0.9682], ["Si", 0.6063, 0.1665, 0.7526], ["N", 0.7531, 0.2679, 0.6624], ["O", 0.7285, 0.737, 0.5063], ["N", 0.4329, 0.6679, 0.6395]]}, "definitions": "The barrier for holes is the channel's valence edge less the insulator's, and that for electrons is the insulator's conduction edge less the channel's. By our own rule, the glass's valence edge passes over one filled level for every 20 anions, which in oxides usually puts it 0.2 to 0.7 eV under the highest, and with nitrogen can put it further. Its conduction edge passes over up to as many empty levels that are spread over fewer than ten atoms.", "run_times": ["r²SCAN and HSE06 on the channel's crystal in our DFT code (8 atoms): 9 s on 16 vCPUs (AMD EPYC).", "melt, quench and vibrations of the glass with PET-MAD, 6 runs (129 atoms): 2,822 to 3,154 s each on 4 vCPUs (AMD EPYC).", "r²SCAN relaxation of the glass in our DFT code, 5 runs (129 atoms): 83 to 142 s each on 16 vCPUs (AMD EPYC, Intel Xeon).", "levels of the glass in our DFT code, once with HSE06 and twice with dielectric-dependent PBE0, 5 runs (129 atoms): 141 to 441 s each on 16 vCPUs (AMD EPYC, Intel Xeon).", "r²SCAN relaxation of the glass in our DFT code, with no result: 363 s on 16 vCPUs (Intel Xeon).", "melt and quench of the insulator on the channel with PET-MAD, 10 runs (254 atoms): 746 to 1,854 s each on 16 vCPUs (AMD EPYC, Intel Xeon).", "r²SCAN relaxation of the stack in our DFT code, 10 runs (254 atoms): 53 to 211 s each on 16 vCPUs (AMD EPYC, Intel Xeon)."]}